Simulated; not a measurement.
{"formula": "LaBiSnO6", "space_group": "P-31c", "property": "electric field gradients and quadrupole couplings", "method": {"name": "r²SCAN", "program": "dft", "known_error": "In our tests on 74 crystals, 83 quadrupole couplings of various elements lay typically 10% from the measured ones, and within 25% four times in five, though small ones can be far off."}, "notes": ["The gradients are for atoms at rest. Vzz is the tensor's principal value of largest size. A coupling is the size of eQVzz/h, for the isotope's tabulated quadrupole moment Q (Stone, IAEA, INDC(NDS)-0833, 2021, and for Bi arXiv:2503.19488). The gradients are calculated with harder PAW data than usual, which can change the gradients at elements other than Bi by about a tenth.", "Spin–orbit coupling is left out, which can move the gradients at and beside Bi and Sn. In our tests it moved some heavy elements' by next to nothing, and Bi's in Bi₂Se₃ by over half.", "The remaining notes are on the crystal's structure and ground state.", "The gap in r²SCAN is typically 20 to 30% too narrow, by our tests."], "caution": "Some of these results are doubtful; see the notes after them.", "structure": {"cell": {"a": 5.469, "c": 10.428}, "sites": [["La", "2b", 0, 0, 0], ["Bi", "2c", "1/3", "2/3", 0.25], ["Sn", "2d", "2/3", "1/3", 0.25], ["O", "12i", 0.0045, 0.3656, 0.64]], "relaxed_in": "r²SCAN", "starting_structure": "a calculated one from the Alexandria database"}, "values": {"sites": {"La": {"Vzz_1e21_V_per_m2": -5.24, "asymmetry": 0.0, "isotope": "139La", "quadrupole_coupling_size_MHz": 26.1, "highest_NQR_line_MHz": 5.59}, "Bi": {"Vzz_1e21_V_per_m2": 11.2, "asymmetry": 0.0, "Vzz_axis": "along c", "isotope": "209Bi", "quadrupole_coupling_size_MHz": 115, "highest_NQR_line_MHz": 19.1}, "Sn": {"Vzz_1e21_V_per_m2": 4.13, "asymmetry": 0.0}, "O": {"Vzz_1e21_V_per_m2": -8.36, "asymmetry": 0.89, "isotope": "17O", "quadrupole_coupling_size_MHz": 5.18, "highest_NQR_line_MHz": 1.39}}}, "ground_state": {"method": "r²SCAN", "program": "dft", "energy_above_hull_meV_per_atom": 36, "magnetic_order": "none"}, "notes_on_the_results": {"notes": ["By Löwdin's projections, Bi's p orbital along the axis of Vzz holds 0.55 electrons, and the two across it 0.56 each on average. These counts move charge from anions to cations, so they compare only between sites with like neighbours, and to about 0.03 electron. In our tests an imbalance of under 0.2 electron followed the gradient poorly.", "Where the asymmetry is near 1, Vzz's sign and axis say little."]}, "run_times": {"this_property": ["r²SCAN single point with electric field gradients (18 atoms, 196 k-points, 800 eV cutoff): 39 s on 4 vCPUs (AMD EPYC).", "r²SCAN single point (18 atoms, 196 k-points): 23 s on 4 vCPUs (AMD EPYC).", "Together these used 4.1 vCPU-minutes."]}}